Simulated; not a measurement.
{"formula": "CdZnSe2", "space_group": "P-4m2", "property": "barrier to an atom's migration", "of": {"atom": "Se", "mechanism": "interstitial", "path": "the easiest"}, "method": {"name": "HSE06 in a supercell, on paths from nudged elastic bands in the learned potential PET-MAD", "program": "The DFT code, with UPET 0.3.1 and ASE 3.30 for the paths", "known_error": "In our tests on 21 barriers of charged defects in insulators, nearly all of them vacancies, HSE06 missed the measured one by 0.16 eV on average and was too low in 17, where r²SCAN missed by 0.13 eV; none of those defects was neutral."}, "notes": ["The barrier is the least energy, above the lowest form of one isolated interstitial, at which the hops that were found join into an endless path. The energy to make the interstitial, its binding to other defects, and zero-point motion are left out.", "The supercell has 64 atoms and repeats every 11.9 Å, with the crystal's lattice held. The supercell is neutral, but its interstitial may pass charge to the crystal's bands, and a real one may be charged. The lattice is r²SCAN+rVV10's, and HSE06's own could give another barrier. Nothing is added to HSE06 for the dispersion forces that the ground state's method has.", "The potential's own figures, the hops' lengths and the size corrections come from structures that the learned potential PET-MAD relaxed and DFT didn't. The potential was trained on r²SCAN.", "Each energy has its own size correction, for the strain between the defect and its periodic copies, which the potential finds in a cell of 256 atoms.", "HSE06 samples the supercell's whole zone with one special k-point.", "For such a defect a potential can be much farther from DFT than for a simple ion in a salt.", "The search follows a limited number of forms and hops, and can miss a lower path.", "Fixed settings of the search for hops, unless a run says otherwise: BFGS relaxes the defect's forms to 0.015 eV/Å or for 150 steps, whichever comes first. Each hop is first relaxed halfway along, in up to 5 of the roomiest ways past the atoms in between. Only hops that may bear on a barrier, and a few more, get a band, by one of those ways. Another way gets one only if its middle lies below that band's top, so a lower way can be missed. A band starts with 5 to 9 images between its ends, and has springs of 1 eV/Å² and the improved tangent. FIRE moves it to 0.3 eV/Å or for 25 steps, and then, with its top image climbing and looser limits for the others, to 0.04 eV/Å or for 80 steps. A band that passes a resting place is split there. A top image that hasn't settled is then moved on its own, by BFGS. A hop is given up if its ends relax to other places, if over 0.12 eV/Å is left on its top image, or if an atom jumps over 2.2 Å between images. In a larger cell BFGS relaxes each form and saddle to 0.01 eV/Å or for 110 steps, with a saddle kept from moving along its band. Any band still running 120 minutes into the search is stopped, and so is any relaxation at 180 minutes.", "Fixed settings of DFT's correction of a hop: it takes up to 10 quasi-Newton steps, which start from the potential's force constants and move no atom over 0.2 Å. They end once the next is predicted to change the energy by under 0.02 eV, or 0.06 after the last that is allowed, and that change is added. A saddle whose first forces reach 0.15 eV/Å (rms) is also tested by a step off it, if any step is left. HSE06 takes its own such steps after the semilocal functional's, from that one's geometry and force constants wherever it has settled the cell.", "The remaining notes are on the crystal's structure and ground state.", "The gap in r²SCAN+rVV10 is typically 20 to 30% too narrow, by our tests."], "values": {"barrier_eV": 0.42, "path_crosses_the_crystal": "along a, or along a like direction in a separate row", "hops_calculated_in_DFT": [{"between": "form A and form A", "atoms_move_by_Å": [1.7, 1.32, 1.3], "saddle_above_the_lowest_form_eV": 0.42}], "neighbours_of_the_atom_that_moves_farthest": {"at_the_limiting_saddle": "1 Zn at 2.30 Å and 4 Cd at 3.28 to 3.35 Å", "nearest_other_atom_there": "Se at 2.60 Å", "nearest_Zn_there_had_they_not_moved": "1.69 Å"}, "size_correction_in_the_barrier_eV": 0.0, "by_the_learned_potential_alone": {"barrier_eV": 0.4, "energies_along_the_limiting_hop_without_size_correction_eV": [0.0, 0.14, 0.33, 0.4, 0.3, 0.1, 0.0], "limiting_hop_bows_by_Å": 0.1}}, "structure": {"cell": {"a": 4.125, "c": 5.939}, "sites": [["Cd", "1a", 0, 0, 0], ["Zn", "1c", 0.5, 0.5, 0.5], ["Se", "2g", 0, 0.5, 0.2739]], "relaxed_in": "r²SCAN+rVV10", "starting_structure": "a calculated one from the Materials Project"}, "ground_state": {"method": "r²SCAN+rVV10", "program": "dft", "energy_above_hull_meV_per_atom": 14, "magnetic_order": "none"}, "notes_on_the_results": {"notes": ["As the potential relaxes it, without DFT, the interstitial can rest in several forms. Form A is a pair of Se atoms 2.43 Å apart, in place of one on a site of Se. Form B, which is 0.41 eV higher, is a pair of Se atoms 2.42 Å apart, in place of one on a site of Se. Form C, which is 0.48 eV higher, is at (0.23, 0.23, 0.50), with 1 Zn at 2.28 Å and 2 Cd at 3.29 to 3.33 Å.", "For comparison, r²SCAN+rVV10 by the DFT code puts the limiting saddle 0.40 eV above the same form of the interstitial, with the same correction for the cell's size, where HSE06 has 0.42. r²SCAN+rVV10's forces were already small for the interstitial and the saddle, which it left as the potential had relaxed them.", "The interstitial and the saddle were both started with a spin, and ended with none.", "On the interstitial as the potential had relaxed it, HSE06 found forces of 0.12 eV/Å (rms), and took 1 step, which moved atoms by up to 0.05 Å. On the saddle as the potential had relaxed it, HSE06 found forces of 0.11 eV/Å (rms), and took 1 step, which moved atoms by up to 0.08 Å.", "Of 40 candidate hops, the potential has a finished band for 11. With no correction for the cell's size, it has the limiting hop's top at 0.40 eV. The lowest hops that this calculation left to the potential are one from form A to form B, of 1.71 Å, with its top at 0.56 eV; one from form B to form C, of 1.26 Å, at 0.57 eV; one from form B to form B, of 1.69 Å along a, at 0.66 eV. Those with no finished band include one from form C to form C, of 2.24 Å along a, whose roughly relaxed middle lies at 0.67 eV.", "HSE06's barrier was sought only for the easiest path. In the semilocal functional, the easiest path takes 0.40 eV, and joining hops into one network in all three directions takes 0.82 eV without a size correction, by a calculation that rests partly on structures which only the potential PET-OMat relaxed.", "In the supercell the potential has 0.40 eV for the saddle that limits its own easiest path, and on the same structures, with no atom moved, a second potential, PET-OMat, has 0.32 eV.", "The remaining notes are on the crystal's structure and ground state.", "Another structure of this formula, one built by analogy in space group I-42d, lies 10 meV per atom below the crystal."]}, "run_times": {"this_property": ["HSE06 single point (4 atoms, 64 k-points): 10 s on 16 vCPUs (AMD EPYC).", "HSE06 single point, 4 runs (65 atoms, 1 k-point, spin-polarised): 2.1 to 6.3 min each on 32 vCPUs, summing to 13 min.", "r²SCAN+rVV10 single point (4 atoms, 64 k-points): 5 s on 4 vCPUs (AMD EPYC).", "r²SCAN+rVV10 single point, 2 runs (65 atoms, 1 k-point, spin-polarised): 30 to 32 s each on 16 vCPUs (AMD EPYC).", "The learned potential PET-MAD, relaxations and nudged elastic bands for an interstitial's hops, then single points of the smaller cell in PET-OMat (65 atoms, at least 11 paths, minima and saddles relaxed again with 257 atoms): 23 min on 16 vCPUs (AMD EPYC).", "The learned potential PET-MAD, finite-difference Hessian to precondition DFT's steps, 2 runs (65 atoms): 50 s each on 4 vCPUs (AMD EPYC).", "Together these used 14 vCPU-hours."]}}